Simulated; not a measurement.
{"material": "amorphous SiO₂/largely crystalline HfO₂ with an oxide layer of 75% Al and 25% Sr", "family": "dipole layers between amorphous silica and largely crystalline hafnia", "design": {"dopant": "Al", "codopant": "Sr", "share": 25}, "added_cations_1e14_per_cm2": {"Al": 5.44, "Sr": 1.81}, "method": "Learned potentials made this structure. NEP89 quenched the two films, and PET-MAD relaxed them, and then, with every mass set to 25 u, melted the middle of the stack at 5000 K, held it at 3200 K for 4.5 ps, cooled it to 1400 K in 9 ps and then to 100 K, and relaxed it. r²SCAN at 500 eV (PAW, Γ point, dipole correction) then relaxed it for up to 12 steps, towards 0.12 eV/Å. Atoms tagged 0 stayed where the potentials put them, and those tagged 2 moved as one body. The undoped stacks' and crystalline oxides' values were calculated beforehand in the DFT code, with the same PAW files. A threshold shift is the vacuum step of a blank, which is the same stack with a layer of HfO₂, less this stack's.", "check_against_measurements": "This method missed its check: for six elements, differences between mean shifts were 0.32 V off, where 0.25 was allowed and predicting no change gives 0.44. That supports a large change's direction, and not its size. The other quantities are unchecked. Measured with Al alone, in other stacks: +40 mV for each 10¹⁴/cm² (Suarez-Segovia et al., IEEE Electron Device Letters), and +0.12 V for 0.56 nm of its oxide (Zheng et al., IEEE Transactions on Electron Devices, 2022). Measured with Sr alone, in other stacks: the most negative of five caps of unknown dose (Kirsch et al., Applied Physics Letters, 2008), whose shifts were 0.25 to 0.6 V in size (Sivasubramani et al., VLSI Symposium 2007).", "limits": "There is no silicon channel, gate metal or fixed charge, and the layer was put at the interface by hand. The potentials have no explicit long-range electrostatics. PET-MAD's energies favour large dipoles more than r²SCAN's do, so it probably exaggerates differences between layers. The slab's free faces can set its gap. The melt's height is fixed by an assumed volume for each oxide, which the added thickness mostly repeats.", "note": "This is one small glass. Its step scatters from glass to glass by 0.6 to 1.2 V, depending on the layer, so only the mean of many is a prediction. A state's shares are as the DFT code divides it among the atoms, and another division would give other shares.", "zero_of_the_shifts": "The blank only adds HfO₂ to HfO₂, which should shift nothing, yet its vacuum step lies 0.26 ± 0.05 V from that of the stack with no layer, for an unknown cause. So the zero of these shifts is unsure by about that much, and those from the blank were mostly more negative than the measured ones. This layer's mean shift is negative from the blank and positive from the stack with no layer, so the calculation doesn't show which way it moves a threshold.", "threshold_shift_of_all_cells_V": {"mean": -0.218, "standard_error": 0.081, "cells": 128, "mean_from_the_stack_with_no_layer": 0.046}, "r2SCAN": {"vacuum_step_hafnia_less_silica_eV": -0.555, "slab_gap_eV": 4.339, "highest_filled_state_shares": {"Si": 0.0, "O": 0.95, "Hf": 0.05, "Al": 0.0, "Sr": 0.0}, "lowest_empty_state_shares": {"Si": 0.14, "O": 0.64, "Hf": 0.11, "Al": 0.07, "Sr": 0.05}, "threshold_shift_V": -1.466, "largest_force_left_eV_per_angstrom": 0.112, "dopants": {"Al": {"effective_coordination_number": 3.79, "oxygen_bond_angstrom": 1.767, "share_of_its_oxygens_on_Si": 0.42, "share_of_its_oxygens_on_Hf": 0.47}, "Sr": {"effective_coordination_number": 5.03, "oxygen_bond_angstrom": 2.546, "share_of_its_oxygens_on_Si": 0.36, "share_of_its_oxygens_on_Hf": 0.45}}, "Si_O_Si_bridges": 44, "oxygens_on_one_Si": 8, "O_O_bonds": 0}, "structure_from_the_learned_potentials": {"cell_angstrom": [10.5, 10.5, 29.0], "elements": "Si O O Si O O Si O O O O O O O O O O O Si Si O Si O O O O Si Si O O Si O O Si Si O Si O Si Si O O O O Si Si O O O O O O O Si Si O O O Si Si Si O O Si O O O Si O O O Si O Hf Hf O Hf O O O Hf O O Hf O O O O O O Hf Hf Hf O O O O Hf O Hf Hf O O Hf Hf O O Hf O Hf Hf O Hf O Hf O Hf O O O O O Hf O O Hf O O O Hf O O O O O O O O O O O Hf O Hf Al Al Sr Al O O O Sr O O O Al Al Al O O O O O", "tags": "1101100101110010011011110110010001000101000001111001001000110110100010101112221221122122211212112222111212211222211211112211221211212112212211121111111111111111111", "positions_angstrom": [[2.856, 9.503, 11.227], [3.55, 6.631, 10.063], [6.627, 9.704, 5.631], [8.206, 0.857, 11.031], [7.301, 8.421, 13.636], [6.718, 4.893, 7.825], [4.509, 2.993, 8.538], [5.902, 2.9, 9.365], [7.6, 8.615, 7.923], [0.606, 1.303, 13.685], [5.646, 6.449, 11.812], [7.337, 10.468, 9.935], [5.556, 5.339, 5.488], [1.045, 4.351, 6.149], [3.979, 9.804, 10.102], [8.348, 3.036, 8.488], [1.243, 9.675, 5.762], [7.244, 4.926, 10.293], [10.06, 5.666, 11.269], [0.204, 8.68, 6.538], [3.5, 8.233, 12.091], [6.059, 1.248, 12.966], [2.451, 0.304, 12.13], [0.051, 6.818, 10.208], [4.457, 6.346, 7.607], [7.115, 1.825, 11.799], [4.01, 6.699, 11.63], [7.862, 9.688, 6.708], [9.864, 2.401, 6.451], [9.922, 4.293, 10.389], [4.021, 10.445, 8.648], [7.293, 3.114, 6.04], [2.915, 6.08, 5.515], [0.131, 2.857, 10.039], [3.371, 5.82, 8.67], [4.822, 3.277, 6.959], [7.117, 3.914, 9.069], [9.3, 8.989, 10.082], [1.555, 5.878, 6.404], [7.067, 6.343, 11.03], [3.652, 4.265, 9.088], [3.831, 10.454, 5.527], [1.917, 5.953, 7.985], [3.85, 1.557, 8.737], [6.113, 4.17, 6.486], [1.707, 1.705, 12.589], [7.071, 7.687, 10.174], [0.563, 5.312, 12.442], [5.036, 0.124, 12.635], [1.891, 1.73, 6.38], [5.171, 9.845, 7.666], [1.249, 2.494, 11.207], [8.015, 0.734, 7.196], [0.844, 2.901, 6.885], [8.097, 9.845, 13.657], [9.223, 9.119, 6.03], [2.683, 10.059, 7.812], [0.941, 3.118, 8.498], [0.23, 8.387, 9.704], [7.795, 8.963, 9.508], [2.395, 0.167, 6.325], [3.351, 5.62, 12.585], [3.85, 1.142, 15.802], [8.362, 2.306, 7.017], [1.48, 9.005, 10.512], [4.749, 7.971, 5.608], [0.517, 7.113, 6.147], [4.431, 6.442, 5.993], [8.481, 6.222, 11.969], [0.293, 8.938, 8.146], [9.487, 1.668, 10.354], [5.069, 9.499, 6.067], [0.198, 5.358, 17.83], [6.56, 2.151, 19.36], [9.193, 3.89, 18.064], [3.805, 9.177, 21.693], [4.923, 7.428, 21.982], [6.288, 0.425, 23.454], [2.981, 6.084, 18.354], [3.804, 5.682, 21.693], [4.92, 0.427, 21.979], [7.121, 0.618, 14.128], [10.448, 3.947, 19.887], [7.586, 9.171, 23.082], [3.805, 2.179, 21.691], [0.319, 7.632, 16.868], [9.056, 5.674, 21.693], [6.332, 2.171, 21.495], [8.73, 0.421, 23.504], [7.662, 3.897, 19.502], [9.336, 7.404, 18.311], [2.338, 9.175, 23.086], [1.332, 5.534, 19.432], [3.481, 3.929, 23.505], [10.496, 2.319, 17.871], [5.147, 4.106, 19.791], [8.73, 3.92, 23.503], [4.92, 3.93, 21.979], [8.735, 7.423, 23.51], [7.583, 2.17, 23.08], [4.136, 0.446, 17.738], [7.728, 0.517, 19.562], [9.295, 9.827, 14.681], [2.335, 2.177, 23.081], [4.244, 7.578, 17.775], [1.039, 3.928, 23.455], [9.057, 9.171, 21.693], [9.31, 0.576, 18.089], [7.748, 7.479, 19.747], [10.174, 7.423, 21.985], [10.17, 3.922, 21.98], [1.086, 9.166, 21.502], [7.586, 5.672, 23.082], [10.366, 0.542, 19.782], [6.716, 9.254, 19.396], [3.487, 7.43, 23.512], [1.204, 2.092, 19.43], [0.088, 7.195, 19.808], [5.11, 2.316, 17.901], [5.206, 0.419, 19.745], [6.334, 9.169, 21.498], [6.293, 7.423, 23.456], [4.106, 4.119, 18.073], [2.433, 3.742, 19.092], [6.289, 3.926, 23.454], [2.335, 5.678, 23.085], [2.613, 0.982, 18.741], [1.082, 2.171, 21.497], [9.382, 6.663, 14.604], [0.077, 5.724, 15.763], [6.333, 5.673, 21.497], [0.267, 10.462, 16.718], [1.083, 5.671, 21.5], [5.516, 5.63, 17.589], [8.451, 9.186, 17.99], [3.481, 0.429, 23.504], [9.055, 2.17, 21.69], [5.497, 9.294, 17.727], [1.044, 7.422, 23.46], [1.04, 0.427, 23.455], [7.942, 2.139, 17.607], [6.688, 5.754, 19.389], [5.202, 7.422, 19.663], [10.171, 0.422, 21.98], [3.99, 2.604, 14.773], [0.365, 10.498, 14.833], [4.079, 9.292, 14.383], [1.342, 9.028, 16.6], [4.464, 7.18, 15.817], [1.698, 9.352, 14.908], [8.667, 10.324, 12.198], [7.473, 2.985, 15.182], [8.184, 5.812, 17.919], [4.37, 4.068, 15.83], [6.699, 5.621, 14.67], [5.294, 5.647, 15.685], [7.83, 6.775, 13.95], [2.021, 4.758, 13.27], [9.342, 4.141, 16.035], [5.459, 2.537, 13.785], [2.915, 9.07, 17.431], [2.646, 2.886, 13.406], [1.684, 5.085, 14.925]]}, "structure_after_r2SCAN": {"cell_angstrom": [10.5, 10.5, 29.0], "elements": "Si O O Si O O Si O O O O O O O O O O O Si Si O Si O O O O Si Si O O Si O O Si Si O Si O Si Si O O O O Si Si O O O O O O O Si Si O O O Si Si Si O O Si O O O Si O O O Si O Hf Hf O Hf O O O Hf O O Hf O O O O O O Hf Hf Hf O O O O Hf O Hf Hf O O Hf Hf O O Hf O Hf Hf O Hf O Hf O Hf O O O O O Hf O O Hf O O O Hf O O O O O O O O O O O Hf O Hf Al Al Sr Al O O O Sr O O O Al Al Al O O O O O", "tags": "1101100101110010011011110110010001000101000001111001001000110110100010101112221221122122211212112222111212211222211211112211221211212112212211121111111111111111111", "positions_angstrom": [[2.904, 9.511, 11.195], [3.616, 6.724, 9.985], [6.627, 9.704, 5.631], [8.455, 0.897, 10.899], [7.595, 8.619, 13.524], [6.718, 4.893, 7.825], [4.509, 2.993, 8.538], [5.894, 2.917, 9.371], [7.6, 8.615, 7.923], [0.789, 1.534, 13.52], [5.732, 6.519, 11.794], [7.514, 10.489, 9.89], [5.556, 5.339, 5.488], [1.045, 4.351, 6.149], [4.025, 9.751, 10.062], [8.348, 3.036, 8.488], [1.243, 9.675, 5.762], [7.286, 4.938, 10.283], [10.176, 5.66, 11.225], [0.204, 8.68, 6.538], [3.601, 8.274, 12.059], [6.334, 1.493, 12.717], [2.602, 0.385, 12.006], [0.225, 6.777, 10.164], [4.457, 6.346, 7.607], [7.459, 1.992, 11.588], [4.114, 6.766, 11.538], [7.862, 9.688, 6.708], [9.864, 2.401, 6.451], [9.97, 4.278, 10.38], [4.021, 10.445, 8.648], [7.293, 3.114, 6.04], [2.915, 6.08, 5.515], [0.257, 2.89, 10.005], [3.371, 5.82, 8.67], [4.822, 3.277, 6.959], [7.117, 3.914, 9.069], [9.343, 8.856, 10.111], [1.555, 5.878, 6.404], [7.135, 6.36, 11.001], [3.652, 4.265, 9.088], [3.831, 10.454, 5.527], [1.917, 5.953, 7.985], [3.85, 1.557, 8.737], [6.113, 4.17, 6.486], [1.944, 1.818, 12.454], [7.084, 7.704, 10.148], [0.65, 5.261, 12.416], [5.264, 0.437, 12.321], [1.891, 1.73, 6.38], [5.171, 9.845, 7.666], [1.446, 2.618, 11.105], [8.015, 0.734, 7.196], [0.844, 2.901, 6.885], [8.354, 10.055, 13.566], [9.223, 9.119, 6.03], [2.683, 10.059, 7.812], [0.941, 3.118, 8.498], [0.297, 8.358, 9.696], [7.858, 8.948, 9.497], [2.395, 0.167, 6.325], [3.469, 5.579, 12.329], [4.332, 1.409, 15.471], [8.362, 2.306, 7.017], [1.512, 9.028, 10.514], [4.749, 7.971, 5.608], [0.517, 7.113, 6.147], [4.431, 6.442, 5.993], [8.612, 6.284, 11.871], [0.293, 8.938, 8.146], [9.737, 1.614, 10.173], [5.069, 9.499, 6.067], [0.748, 5.674, 17.431], [7.141, 2.492, 18.945], [9.764, 4.21, 17.67], [4.451, 9.516, 21.277], [5.569, 7.767, 21.566], [6.934, 0.764, 23.039], [3.569, 6.43, 18.007], [4.45, 6.021, 21.278], [5.566, 0.766, 21.564], [7.309, 0.798, 13.917], [11.043, 4.271, 19.475], [8.232, 9.51, 22.667], [4.451, 2.518, 21.276], [0.871, 7.936, 16.496], [9.702, 6.013, 21.278], [6.978, 2.51, 21.08], [9.376, 0.76, 23.089], [8.26, 4.234, 19.098], [9.894, 7.746, 17.946], [2.984, 9.514, 22.671], [1.905, 5.868, 19.019], [4.127, 4.268, 23.09], [11.056, 2.634, 17.458], [5.758, 4.42, 19.387], [9.376, 4.258, 23.088], [5.566, 4.269, 21.564], [9.381, 7.762, 23.095], [8.229, 2.509, 22.665], [4.719, 0.75, 17.383], [8.312, 0.858, 19.188], [9.525, 10.165, 14.624], [2.981, 2.516, 22.666], [4.841, 7.878, 17.374], [1.685, 4.267, 23.04], [9.703, 9.51, 21.277], [9.854, 0.908, 17.735], [8.35, 7.801, 19.382], [10.82, 7.762, 21.569], [10.816, 4.261, 21.565], [1.732, 9.505, 21.087], [8.232, 6.011, 22.667], [10.96, 0.876, 19.385], [7.316, 9.575, 18.989], [4.133, 7.769, 23.097], [1.782, 2.422, 19.014], [0.697, 7.537, 19.4], [5.678, 2.635, 17.493], [5.809, 0.747, 19.329], [6.98, 9.508, 21.083], [6.939, 7.762, 23.04], [4.667, 4.427, 17.702], [3.0, 4.067, 18.68], [6.935, 4.265, 23.038], [2.981, 6.017, 22.67], [3.189, 1.278, 18.371], [1.728, 2.51, 21.082], [9.854, 7.06, 14.243], [0.535, 6.062, 15.403], [6.979, 6.012, 21.082], [0.82, 10.713, 16.442], [1.729, 6.01, 21.084], [6.07, 5.935, 17.186], [8.997, 9.516, 17.623], [4.127, 0.768, 23.089], [9.701, 2.509, 21.274], [6.078, 9.596, 17.32], [1.69, 7.761, 23.045], [1.686, 0.766, 23.04], [8.489, 2.465, 17.211], [7.282, 6.086, 18.983], [5.82, 7.745, 19.249], [10.817, 0.761, 21.565], [4.388, 2.877, 14.486], [0.667, 10.681, 14.618], [4.52, 9.576, 14.138], [1.908, 9.314, 16.255], [4.977, 7.44, 15.413], [2.068, 9.612, 14.533], [8.968, 10.453, 12.102], [7.981, 3.255, 14.8], [8.75, 6.167, 17.508], [4.793, 4.356, 15.499], [7.194, 5.772, 14.373], [5.763, 5.889, 15.329], [8.262, 6.999, 13.714], [2.206, 4.746, 13.092], [9.809, 4.479, 15.643], [5.826, 2.846, 13.468], [3.511, 9.37, 16.989], [2.93, 2.973, 13.22], [2.121, 5.234, 14.724]]}, "run_times": ["melt and quench of 2 cells with the learned potential PET-MAD, 64 runs (163 atoms): 3,071 to 5,896 s each on 4 vCPUs (AMD EPYC, Intel Xeon).", "r²SCAN relaxation, 128 runs (163 atoms): 116 to 960 s each on 16 vCPUs (AMD EPYC, Intel Xeon).", "HSE06 single point, 4 runs (163 atoms): 497 to 855 s each on 16 vCPUs (AMD EPYC, Intel Xeon)."]}